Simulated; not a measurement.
{"formula": "NbOF3", "space_group": "P2_12_12_1", "property": "large polarons", "method": {"name": "r²SCAN, by Fröhlich's model and Feynman's solution of it, from the band masses, the Born charges and the vibrations at Γ", "program": "dft", "known_error": "In our tests on six simple semiconductors and halides, the electrons' coupling lay within 20% of the value that follows from measurements in five (listed by Devreese, arXiv:cond-mat/0004497) and was half of it in CuCl (whose measured phonon we took from memory), and holes, edges of d or f bands and compounds of Pb, Bi or Po weren't tested."}, "notes": ["Masses are in electron masses, at the polar phonons' energy from each band edge, and α is the Fröhlich coupling. The model leaves out short-range forces, which can trap a carrier whatever its α.", "Here k is in the reciprocal vectors of the cell that is given.", "The remaining notes are on the crystal's structure and ground state.", "In a wide-gap oxide of Ti, V, Nb, Ta, Mo or W, the gap in r²SCAN is typically 0 to 15% below the measured edge of absorption, by our tests."], "structure": {"cell": {"a": 4.983, "b": 5.74, "c": 9.299}, "sites": [["Nb", "4a", 0.1484, 0.0887, 0.1433], ["O", "4a", 0.0149, 0.38, 0.2425], ["F", "4a", 0.027, 0.8749, 0.7385], ["F", "4a", 0.1473, 0.6592, 0.4954], ["F", "4a", 0.2119, 0.1161, 0.5071]], "relaxed_in": "r²SCAN", "starting_structure": "a calculated one from the Materials Project"}, "values": {"electron_frohlich_coupling": null, "electron_polaron_binding_meV": null, "electron_polaron_mass_m_e": null, "hole_frohlich_coupling": 7.19, "hole_polaron_binding_meV": null, "hole_polaron_mass_m_e": null, "mean_longitudinal_polar_phonon_meV": 66}, "ground_state": {"method": "r²SCAN", "program": "dft", "energy_above_hull_meV_per_atom": 0, "magnetic_order": "none"}, "notes_on_the_results": {"notes": ["ε∞ is 3.09 and ε₀ is 10.7, and 1/ε∞ − 1/ε₀, as a mean over directions, is 0.230. The longitudinal polar modes that screen most lie between 25 and 121 meV. One mean stands for them only roughly.", "Electrons, at the zone-boundary point k = (0, 0, 0.5): the conductivity mass is 1.5, and α uses ⟨√m⟩² = 2.2, over 2 bands. Summed over the polar modes, α is 5.33, and with a mean phonon of 64 meV the length √(ħ/2mω) is 5.2 Å. The polaron is bound by 369 meV, and its mass is 32. With the band's anisotropy, the coupling is taken to add to the polaron's mass as α = 7.47 would in a round band. The bands' mixing, which is left out, would make the polaron heavier. By direction and band, the masses run from about 0.63 to 28 or more, so one mass stands for them only roughly. The polaron's mass is unsure, since at so strong a coupling it rises steeply with any error in α, and the carrier may trap itself. None of these numbers for the electrons counts as a value, since in r²SCAN another valley at a point near k = (0.44, 0, 0), or a flat stretch of the band, lies within 0.05 eV of their edge, and the model leaves that out.", "Holes, at Γ: the conductivity mass is 2.5, and α uses ⟨√m⟩² = 4.0. Summed over the polar modes, α is 7.19, and with a mean phonon of 64 meV the length √(ħ/2mω) is 3.8 Å. The polaron is bound by 535 meV, and its mass is 270. With the band's anisotropy, the coupling is taken to add to the polaron's mass as α = 9.94 would in a round band. By direction and band, the masses run from about 1.1 to 16 or more, so one mass stands for them only roughly. The polaron's binding and mass count as no value, since so strongly coupled a carrier may well trap itself and hop, which a large polaron's model doesn't describe. At 0.63 Å⁻¹ from this edge the band is still within 0.03 eV of it, where even the heaviest fitted mass would put it 0.09 eV away. So the band is flatter along that way than the model takes it to be, or has another valley there, and these carriers' values are rough."]}, "run_times": {"this_property": ["r²SCAN DFPT Γ-point phonons, permittivity and Born charges with their ground state (20 atoms, 36 k-points, further k-points of its own for the field's response): 51 s on 16 vCPUs (AMD EPYC).", "r²SCAN single point with band energies, 2 runs (20 atoms, 36 k-points, bands at 56 k-points): 8 to 20 s each on 16 vCPUs.", "r²SCAN single point with band energies, 2 runs (20 atoms, 36 k-points): 21 s (bands at 7 k-points) and 33 s (bands at 10 k-points) on 4 vCPUs (Intel Xeon).", "Together these used 25 vCPU-minutes."]}}